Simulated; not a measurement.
{"material": "amorphous SiO₂/largely crystalline HfO₂ with an oxide layer of 75% Li and 25% V", "family": "dipole layers between amorphous silica and largely crystalline hafnia", "design": {"dopant": "V", "codopant": "Li", "share": 75}, "added_cations_1e14_per_cm2": {"Li": 5.44, "V": 1.81}, "method": "Learned potentials made this structure. NEP89 quenched the two films, and PET-MAD relaxed them, and then, with every mass set to 25 u, melted the middle of the stack at 5000 K, held it at 3200 K for 4.5 ps, cooled it to 1400 K in 9 ps and then to 100 K, and relaxed it. r²SCAN at 500 eV (PAW, Γ point, dipole correction) then relaxed it for up to 12 steps, towards 0.12 eV/Å. Atoms tagged 0 stayed where the potentials put them, and those tagged 2 moved as one body. The undoped stacks' and crystalline oxides' values were calculated beforehand in the DFT code, with the same PAW files. A threshold shift is the vacuum step of a blank, which is the same stack with a layer of HfO₂, less this stack's.", "check_against_measurements": "This method missed its check: for six elements, differences between mean shifts were 0.32 V off, where 0.25 was allowed and predicting no change gives 0.44. That supports a large change's direction, and not its size. The other quantities are unchecked. No measured shift was compared for Li. No measured shift was compared for V.", "limits": "There is no silicon channel, gate metal or fixed charge, and the layer was put at the interface by hand. The potentials have no explicit long-range electrostatics. PET-MAD's energies favour large dipoles more than r²SCAN's do, so it probably exaggerates differences between layers. The slab's free faces can set its gap. The melt's height is fixed by an assumed volume for each oxide, which the added thickness mostly repeats.", "note": "This is one small glass. Its step scatters from glass to glass by 0.6 to 1.2 V, depending on the layer, so only the mean of many is a prediction. A state's shares are as the DFT code divides it among the atoms, and another division would give other shares.", "zero_of_the_shifts": "The blank only adds HfO₂ to HfO₂, which should shift nothing, yet its vacuum step lies 0.26 ± 0.05 V from that of the stack with no layer, for an unknown cause. So the zero of these shifts is unsure by about that much, and those from the blank were mostly more negative than the measured ones.", "threshold_shift_of_all_cells_V": {"mean": -0.813, "standard_error": 0.087, "cells": 126, "mean_from_the_stack_with_no_layer": -0.547}, "r2SCAN": {"vacuum_step_hafnia_less_silica_eV": 0.2, "slab_gap_eV": 1.848, "highest_filled_state_shares": {"Si": 0.0, "O": 0.95, "Hf": 0.05, "Li": 0.01, "V": 0.0}, "lowest_empty_state_shares": {"Si": 0.01, "O": 0.27, "Hf": 0.01, "Li": 0.01, "V": 0.7}, "threshold_shift_V": -1.051, "largest_force_left_eV_per_angstrom": 0.078, "dopants": {"Li": {"effective_coordination_number": 3.28, "oxygen_bond_angstrom": 2.03, "share_of_its_oxygens_on_Si": 0.47, "share_of_its_oxygens_on_Hf": 0.6}, "V": {"effective_coordination_number": 3.84, "oxygen_bond_angstrom": 1.74, "share_of_its_oxygens_on_Si": 0.22, "share_of_its_oxygens_on_Hf": 0.67}}, "Si_O_Si_bridges": 44, "oxygens_on_one_Si": 8, "O_O_bonds": 0}, "structure_from_the_learned_potentials": {"cell_angstrom": [10.5, 10.5, 28.0], "elements": "Si O Si O O O O O O Si O O O O Si Si O Si O Si O O O O Si O Si Si O O Si O O Si Si Si O O O Si O Si O O O Si Si Si Si O O O O O O O O O O O Si Si O O Si O O Si O O O O O O O Hf Hf O O Hf O O O Hf O O Hf O Hf O O Hf O Hf O O Hf Hf O O Hf O O Hf O O O O Hf Hf Hf O O O O O Hf O Hf O O O O O O O O Hf Hf O O O Hf Hf Hf O O O O O O Hf Hf O O O Li O Li O Li O O Li Li V V Li O O", "tags": "0001010000110101000111100111100111110110010100100001100100011101111000111121211111212121212121111122121121212222111221222221121112212212122212221111111111111111", "positions_angstrom": [[9.522, 5.212, 6.372], [1.116, 10.161, 7.582], [8.882, 2.516, 6.365], [0.172, 8.06, 12.258], [2.77, 6.05, 5.54], [8.855, 2.447, 12.444], [8.828, 3.955, 5.588], [6.67, 3.954, 8.938], [2.35, 8.626, 5.657], [1.227, 9.735, 5.993], [8.77, 6.182, 12.635], [6.24, 5.186, 13.278], [7.623, 1.512, 6.098], [4.944, 8.328, 10.028], [9.323, 7.994, 6.312], [3.349, 4.426, 9.155], [2.025, 3.406, 5.277], [4.542, 7.228, 8.823], [2.175, 1.933, 7.328], [0.993, 9.373, 12.736], [8.508, 1.099, 10.334], [2.469, 9.77, 12.205], [3.107, 7.821, 16.679], [5.944, 7.46, 8.004], [6.15, 8.318, 6.624], [0.15, 0.287, 12.427], [7.158, 6.433, 12.801], [9.363, 7.986, 9.332], [2.657, 0.604, 9.667], [8.635, 5.38, 7.74], [1.447, 2.0, 5.87], [9.916, 9.443, 9.767], [6.484, 2.381, 10.881], [6.616, 9.294, 13.366], [10.287, 1.813, 12.96], [1.792, 4.176, 11.836], [1.71, 0.561, 5.15], [4.289, 3.144, 9.504], [6.843, 9.385, 11.692], [3.375, 7.465, 6.108], [9.518, 6.581, 5.529], [8.168, 2.503, 10.997], [7.717, 8.217, 6.204], [4.19, 5.801, 9.496], [3.365, 7.484, 7.733], [2.111, 4.739, 6.253], [10.158, 6.574, 11.848], [8.258, 4.146, 8.715], [6.875, 0.624, 7.264], [3.033, 4.495, 7.549], [9.944, 7.774, 7.818], [3.268, 4.262, 12.565], [1.018, 2.753, 12.284], [5.924, 9.937, 6.716], [8.842, 2.826, 7.963], [0.154, 1.314, 9.047], [4.935, 7.755, 5.653], [0.576, 4.932, 6.752], [10.242, 9.147, 5.623], [9.876, 6.743, 10.247], [9.337, 0.35, 9.192], [5.811, 2.681, 9.375], [5.98, 1.523, 8.256], [6.542, 6.77, 11.339], [6.54, 8.211, 10.609], [8.742, 3.864, 10.264], [7.754, 8.134, 9.549], [1.67, 0.915, 8.48], [10.326, 1.927, 5.993], [8.086, 10.448, 8.109], [2.105, 4.239, 10.207], [0.782, 5.428, 12.14], [3.459, 2.178, 17.018], [9.793, 9.725, 16.376], [1.434, 4.697, 22.846], [4.89, 1.956, 15.647], [8.439, 6.142, 21.316], [1.001, 0.965, 19.19], [8.583, 1.07, 19.295], [10.055, 10.305, 18.412], [7.607, 10.286, 14.162], [8.865, 8.646, 18.806], [6.682, 2.306, 20.84], [10.03, 2.876, 18.78], [1.427, 2.253, 22.783], [1.304, 3.97, 15.973], [3.183, 3.549, 22.422], [1.516, 6.386, 19.262], [6.684, 3.556, 22.426], [1.541, 3.456, 18.6], [4.937, 9.948, 22.842], [3.585, 3.103, 18.709], [10.181, 7.549, 20.825], [3.383, 7.098, 18.558], [10.162, 4.832, 18.06], [0.616, 6.639, 16.76], [10.16, 6.98, 18.648], [6.774, 1.762, 18.448], [6.687, 10.276, 21.029], [8.44, 9.954, 22.84], [6.735, 5.193, 18.521], [3.187, 5.02, 21.03], [4.753, 10.491, 15.909], [6.788, 8.472, 18.735], [10.184, 10.275, 21.019], [4.993, 6.007, 19.271], [3.182, 2.299, 20.834], [3.124, 5.115, 17.69], [4.937, 0.89, 21.32], [10.187, 8.803, 22.408], [1.435, 0.887, 21.308], [10.176, 2.303, 20.828], [5.517, 3.576, 18.096], [0.897, 8.747, 18.323], [8.008, 3.493, 18.606], [8.435, 2.261, 22.792], [4.937, 6.138, 21.319], [4.873, 1.313, 19.17], [3.188, 8.801, 22.412], [6.697, 7.554, 20.834], [3.19, 7.547, 20.83], [3.189, 10.272, 21.022], [4.931, 4.7, 22.85], [5.548, 2.572, 13.545], [6.934, 10.236, 17.844], [1.436, 7.506, 22.778], [6.696, 6.917, 17.458], [1.257, 8.608, 16.325], [8.664, 0.742, 15.663], [8.447, 7.51, 22.791], [6.686, 5.027, 21.037], [1.366, 9.037, 14.278], [8.435, 0.894, 21.314], [1.436, 6.134, 21.312], [3.295, 10.171, 14.49], [4.93, 2.256, 22.796], [9.787, 1.64, 17.2], [4.942, 7.507, 22.789], [8.436, 4.704, 22.847], [10.186, 5.021, 21.026], [4.734, 8.662, 18.597], [6.692, 8.804, 22.418], [10.182, 3.55, 22.418], [1.438, 9.948, 22.833], [6.908, 1.848, 16.298], [3.322, 1.542, 14.283], [1.88, 0.979, 11.317], [2.195, 10.359, 16.257], [1.667, 1.798, 16.204], [10.055, 1.68, 14.534], [5.704, 1.086, 12.408], [6.904, 7.725, 13.76], [5.072, 9.753, 13.421], [3.823, 0.026, 17.886], [4.895, 8.692, 16.646], [1.352, 4.906, 17.274], [4.83, 4.097, 13.542], [3.412, 9.652, 10.575], [4.462, 4.174, 15.114], [8.361, 6.155, 19.294]]}, "structure_after_r2SCAN": {"cell_angstrom": [10.5, 10.5, 28.0], "elements": "Si O Si O O O O O O Si O O O O Si Si O Si O Si O O O O Si O Si Si O O Si O O Si Si Si O O O Si O Si O O O Si Si Si Si O O O O O O O O O O O Si Si O O Si O O Si O O O O O O O Hf Hf O O Hf O O O Hf O O Hf O Hf O O Hf O Hf O O Hf Hf O O Hf O O Hf O O O O Hf Hf Hf O O O O O Hf O Hf O O O O O O O O Hf Hf O O O Hf Hf Hf O O O O O O Hf Hf O O O Li O Li O Li O O Li Li V V Li O O", "tags": "0001010000110101000111100111100111110110010100100001100100011101111000111121211111212121212121111122121121212222111221222221121112212212122212221111111111111111", "positions_angstrom": [[9.522, 5.212, 6.372], [1.116, 10.161, 7.582], [8.882, 2.516, 6.365], [0.114, 8.198, 12.203], [2.77, 6.05, 5.54], [8.793, 2.544, 12.45], [8.828, 3.955, 5.588], [6.67, 3.954, 8.938], [2.35, 8.626, 5.657], [1.227, 9.735, 5.993], [8.734, 6.351, 12.705], [6.179, 5.455, 13.405], [7.623, 1.512, 6.098], [4.92, 8.358, 9.999], [9.323, 7.994, 6.312], [3.335, 4.443, 9.161], [2.025, 3.406, 5.277], [4.542, 7.228, 8.823], [2.175, 1.933, 7.328], [0.902, 9.514, 12.716], [8.5, 1.156, 10.321], [2.387, 9.884, 12.195], [2.922, 8.172, 16.659], [5.944, 7.46, 8.004], [6.15, 8.318, 6.624], [0.092, 0.446, 12.401], [7.128, 6.648, 12.864], [9.329, 8.027, 9.325], [2.656, 0.628, 9.668], [8.635, 5.38, 7.74], [1.447, 2.0, 5.87], [9.904, 9.477, 9.755], [6.449, 2.404, 10.883], [6.549, 9.549, 13.289], [10.242, 1.963, 12.964], [1.742, 4.315, 11.828], [1.71, 0.561, 5.15], [4.272, 3.155, 9.492], [6.794, 9.528, 11.61], [3.375, 7.465, 6.108], [9.518, 6.581, 5.529], [8.128, 2.544, 11.001], [7.717, 8.217, 6.204], [4.195, 5.806, 9.495], [3.365, 7.484, 7.733], [2.111, 4.739, 6.253], [10.098, 6.697, 11.868], [8.258, 4.146, 8.715], [6.875, 0.624, 7.264], [3.033, 4.495, 7.549], [9.944, 7.774, 7.818], [3.208, 4.477, 12.546], [0.965, 2.9, 12.263], [5.924, 9.937, 6.716], [8.842, 2.826, 7.963], [0.154, 1.33, 9.029], [4.935, 7.755, 5.653], [0.576, 4.932, 6.752], [10.242, 9.147, 5.623], [9.81, 6.797, 10.26], [9.325, 0.386, 9.197], [5.796, 2.691, 9.372], [5.98, 1.523, 8.256], [6.542, 6.892, 11.367], [6.517, 8.302, 10.592], [8.731, 3.89, 10.259], [7.722, 8.201, 9.515], [1.67, 0.915, 8.48], [10.326, 1.927, 5.993], [8.086, 10.448, 8.109], [2.075, 4.305, 10.194], [0.734, 5.562, 12.119], [3.313, 2.47, 16.944], [9.596, 10.053, 16.348], [1.221, 5.082, 22.82], [4.732, 2.179, 15.585], [8.226, 6.527, 21.29], [0.767, 1.336, 19.146], [8.376, 1.45, 19.275], [9.829, 10.657, 18.404], [7.494, 10.606, 14.057], [8.662, 8.988, 18.79], [6.469, 2.691, 20.814], [9.825, 3.239, 18.746], [1.214, 2.638, 22.757], [1.118, 4.337, 15.892], [2.97, 3.934, 22.396], [1.309, 6.733, 19.236], [6.471, 3.941, 22.4], [1.348, 3.782, 18.496], [4.724, 10.332, 22.816], [3.382, 3.416, 18.647], [9.968, 7.934, 20.799], [3.176, 7.455, 18.551], [9.972, 5.19, 18.03], [0.43, 6.98, 16.718], [9.955, 7.32, 18.628], [6.573, 2.134, 18.425], [6.474, 10.661, 21.003], [8.227, 10.339, 22.814], [6.525, 5.564, 18.496], [2.974, 5.405, 21.004], [4.62, 10.711, 15.837], [6.587, 8.852, 18.718], [9.971, 10.66, 20.992], [4.783, 6.387, 19.245], [2.969, 2.684, 20.808], [2.915, 5.478, 17.649], [4.724, 1.275, 21.294], [9.974, 9.188, 22.382], [1.222, 1.272, 21.281], [9.963, 2.688, 20.802], [5.3, 3.945, 18.112], [0.69, 9.105, 18.299], [7.802, 3.863, 18.546], [8.222, 2.646, 22.766], [4.724, 6.523, 21.293], [4.668, 1.659, 19.131], [2.975, 9.186, 22.386], [6.484, 7.939, 20.808], [2.978, 7.932, 20.804], [2.976, 10.657, 20.996], [4.718, 5.084, 22.824], [5.464, 2.862, 13.532], [6.774, 10.608, 17.804], [1.224, 7.891, 22.752], [6.479, 7.3, 17.43], [1.06, 8.946, 16.321], [8.503, 1.063, 15.644], [8.234, 7.895, 22.764], [6.473, 5.412, 21.01], [1.225, 9.204, 14.26], [8.222, 1.279, 21.288], [1.223, 6.518, 21.286], [3.171, 10.36, 14.454], [4.717, 2.641, 22.77], [9.531, 1.993, 17.163], [4.729, 7.892, 22.762], [8.223, 5.089, 22.821], [9.973, 5.406, 21.0], [4.537, 9.022, 18.57], [6.479, 9.189, 22.392], [9.969, 3.935, 22.392], [1.225, 10.332, 22.807], [6.706, 2.179, 16.249], [3.254, 1.72, 14.141], [1.844, 1.08, 11.315], [2.026, 10.689, 16.145], [1.507, 2.122, 16.102], [10.035, 1.876, 14.536], [5.484, 1.328, 12.459], [6.877, 8.0, 13.734], [4.993, 9.987, 13.314], [3.658, 0.327, 17.84], [4.737, 8.905, 16.617], [1.161, 5.253, 17.212], [4.748, 4.377, 13.559], [3.421, 9.716, 10.646], [4.317, 4.418, 15.114], [8.149, 6.515, 19.264]]}, "run_times": ["melt and quench of 2 cells with the learned potential PET-MAD, 64 runs (160 atoms): 2,052 to 5,844 s each on 4 vCPUs (AMD EPYC, Intel Xeon).", "r²SCAN relaxation, 127 runs (160 atoms): 99 to 671 s each on 16 vCPUs (AMD EPYC, Intel Xeon).", "HSE06 single point, 4 runs (160 atoms): 463 to 882 s each on 16 vCPUs (AMD EPYC, Intel Xeon)."]}